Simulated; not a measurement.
{"film": "hydrogenated amorphous silicon carbonitride (SiCN:H) with 21% H", "guest": "Sb", "charge": "0", "method": "Plane-wave PAW DFT in our DFT code, at Γ, in fixed periodic cells with one added atom of the guest. Many starts were proposed by a learned potential, and r²SCAN found every structure here, with a cutoff of 330 eV, coarse grids and a held total spin. Energies are single points at those structures, with a free spin and the program's search for lower electronic states, in r²SCAN, r²SCAN+rVV10 and PBEsol at 570 eV, and in HSE06 and DD-PBE0 at 510 eV. (The cutoffs are smooth, and the program's warnings quote their upper ends, 10% higher.) Another method may prefer another site, spin or path than r²SCAN's. DD-PBE0 is PBE0 with 1/ε∞ of exact exchange, here 0.23. A full shell with a wide gap was tested for a magnetic state only in r²SCAN. There is no spin–orbit coupling, and no thermal or zero-point term. A cell's highest filled and lowest empty Kohn–Sham levels are given where they lie at the guest, shifted for its images, which can put them outside the gap.", "cells": "The film is modelled by 5 periodic cells, with no surface, which were chosen from 12 for a low energy and a wide gap. Each was built from chosen groups, with no dangling bond, by Wooten, Winer and Weaire's bond switching on our own rough springs, at a chosen 2.35 g/cm³, so its chemistry is assumed, and a deposited film has more defects. The learned potential PET-MAD-S 1.6 then relaxed each, with or without a brief anneal, and kept whichever of 60 or more local disturbances lowered it, and r²SCAN+rVV10 relaxed it to zero stress. This record uses 2 of them. Once relaxed, the first has one twofold N.", "check_against_measurements": "This film and charge haven't been checked. In the method's main check, which it missed, singly charged ions' barriers in SiO₂ and As₂Se₃ were about a quarter too low. Six looser comparisons were from 56% too low to 31% too high, and four disputed or doubtful measurements were missed by factors of 2 to 9.", "known_errors": "Cells' barriers scatter by a median 21% of their mean. A missed chain leaves a barrier too high, and a missed site too low. Searched twice as hard from another seed, 11 barriers under 2.8 eV moved by a mean of 7% (37% at worst). Higher ones are usually too high: 11 moved by a mean of 12% (39% at worst), mostly downwards. The RPA, at r²SCAN's structures, differed from 113 full shells' barriers by a mean of 4%, and VASP's r²SCAN from 14 barriers by 1%. In cells four times as large, 9 barriers at charge +1 moved by a mean of 1.4%, and 3 other saddles weren't found again. Real films have rarer and deeper traps, and other defects, than a few small cells do.", "film_alone": {"atoms_in_a_cell": {"Si": 46, "N": 32, "C": 26, "H": 28}, "density_g_per_cm3": 2.51, "r²SCAN_permittivity_at_Γ_as_a_median_of_three_cells": {"static": 7.48, "optical": 4.29}, "gap_at_Γ_eV": {"r²SCAN": 3.16, "r²SCAN+rVV10": 3.14, "PBEsol": 2.68, "HSE06": 3.91, "DD-PBE0": 4.5}, "flaws_summed_over_these_cells": {"N with 2 bonds": 1, "C with 5 bonds": 1, "Si with 5 bonds": 1, "N with 4 bonds": 1}}, "definitions": "A cell's barrier is the highest top on the lowest chain of hops found that takes the guest from its lowest site to a site at least 10 Å away, and counts from the lowest site. The search, in r²SCAN, pulled the guest from the low sites in many directions, ran elastic bands between some of them, converged the saddles that mattered, and relaxed to both sides of each. The other methods were run only at the first site and r²SCAN's one or two highest tops, so they can miss their own highest. It's that atom's own barrier, with no field and no other defect. The charge is the whole cell's, and the barrier has no correction for its images. The film's strain energy is that of its atoms as they stand, with the guest taken away, over the untouched film. Its lasting change compares the last site with the first, each emptied and relaxed. Two of the film's atoms count as bonded up to 0.33 Å over their covalent radii's sum, unless both are Si, Ge, B or P and they share two or more N, O or C neighbours. A bond is listed as broken or made only if their distance also changes by over 0.5 Å, and a metal's contacts with metals, Si or Ge aren't listed.", "this_charge's_mean_energy_over_the_stablest_at_mid-gap_eV": {"r²SCAN": 0.02, "HSE06": 0.11}, "methods_spread_percent_of_r²SCAN's": 12, "methods_agree_on_the_cells'_order": true, "by_cell": {"cell 1": {"search": "6 paths that a learned potential proposed, 1048 pulls (446 of them drawing together atoms of the film that had lost a bond) and 17 bands met 412 sites and 97 converged saddles, in 44,369 force calls, of which the last 14,602 gained little or nothing.", "r²SCAN": {"lowest_site": {"film's_bonds_changed": {"broken": {"Si–N": 6, "Si–C": 5}, "made": {"Si–N": 5, "Si–C": 4}}, "neighbours_Å": "N 2.01, N 2.04, Si 2.59", "guest's_Bader_charge_e": 1.05, "cell's_moment_μB": 1.0, "guest's_Hirshfeld_moment_μB": 0.04, "highest_filled_level": {"over_the_film's_valence_edge_eV": 0.74, "share_on_the_guest": 0.02}, "film's_strain_energy_eV": 1.65, "atoms_within_3.6_Å_of_the_guest_xyz": "N -0.23 -0.33 1.97; N -2.00 0.23 -0.30; H 0.41 0.01 -2.51; Si 0.89 2.24 0.96; H 1.65 -1.06 -1.96; H 2.36 -1.80 0.96; Si -0.42 -1.96 2.46; C 1.26 -0.59 -2.87; H -0.55 -2.88 1.31; H 2.93 1.29 0.35; N 2.54 1.73 1.17; H -1.25 -2.53 -1.72; Si -2.93 1.57 0.25; Si -0.19 0.79 3.26; Si -1.74 2.02 -2.20; Si -3.36 -0.90 -0.51"}, "highest_top": {"distance_from_the_lowest_site_Å": 4.6, "film's_bonds_changed_since_then": {"broken": {"Si–N": 1}, "made": {"Si–N": 3}}, "neighbours_Å": "H 2.24, H 2.30, Si 2.66", "guest's_Bader_charge_e": 0.28, "cell's_moment_μB": 1.0, "guest's_Hirshfeld_moment_μB": 0.64, "highest_filled_level": {"over_the_film's_valence_edge_eV": 0.61, "share_on_the_guest": 0.43}, "lowest_empty_level": {"over_the_film's_valence_edge_eV": 1.98, "share_on_the_guest": 0.43}, "film's_strain_energy_eV": -0.38, "atoms_within_3.6_Å_of_the_guest_xyz": "H -0.30 -1.17 1.89; H 0.73 -0.85 -2.00; N 0.67 -1.06 2.15; H -0.84 -1.75 -1.64; H 1.96 1.59 0.68; H -1.91 1.45 1.16; Si 2.60 -0.60 0.00; C -0.08 -1.49 -2.38; N -0.50 1.87 -2.10; H -2.14 -1.21 1.51; C 2.80 1.27 0.05; H -2.69 -0.68 -1.46; Si 0.76 0.54 3.08; N 0.62 2.20 2.52; N 2.81 -1.42 -1.40; Si 2.41 1.86 -1.73"}, "hops": [{"top_eV": 3.75, "top_is": "the highest point of a pull or a band, as no saddle converged", "neighbours_at_the_top_Å": "N 2.06, Si 2.59", "next_site_eV": 1.1, "neighbours_there_Å": "N 2.06, N 2.08, Si 2.57", "guest_moves_Å": 0.3, "film's_largest_move_Å": 1.7, "lesser_sites_passed": 1}, {"top_eV": 4.07, "top_is": "the highest point of a pull or a band, as no saddle converged", "neighbours_at_the_top_Å": "N 1.98, N 2.36, Si 2.55", "next_site_eV": 0.55, "neighbours_there_Å": "N 2.02, N 2.04, Si 2.53", "guest_moves_Å": 0.1, "film's_largest_move_Å": 0.7, "lesser_sites_passed": 1}, {"top_eV": 3.65, "neighbours_at_the_top_Å": "N 2.04, N 2.35, Si 2.38", "next_site_eV": 2.81, "neighbours_there_Å": "N 2.01, Si 2.58", "guest_moves_Å": 2.3, "film's_largest_move_Å": 1.8, "lesser_sites_passed": 4}, {"neighbours_at_the_top_Å": "H 2.24, H 2.30, Si 2.66", "next_site_eV": 3.44, "neighbours_there_Å": "N 2.16", "guest_moves_Å": 5.8, "film's_largest_move_Å": 1.6, "lesser_sites_passed": 6}, {"top_eV": 4.14, "top_is": "the highest point of a pull or a band, as no saddle converged", "neighbours_at_the_top_Å": "H 2.28, N 2.29, Si 2.88", "next_site_eV": 2.3, "neighbours_there_Å": "N 2.15, Si 2.77", "guest_moves_Å": 0.2, "film's_largest_move_Å": 1.0}, {"top_eV": 3.7, "neighbours_at_the_top_Å": "H 2.19, N 2.24", "next_site_eV": 2.04, "neighbours_there_Å": "N 2.24, Si 2.65", "guest_moves_Å": 5.4, "film's_largest_move_Å": 1.0}], "film's_bonds_changed_at_the_end": {"broken": {"Si–C": 1}, "made": {"Si–N": 2}}, "lasting_change_in_the_film_eV": -0.02}}, "cell 2": {"search": "4 paths that a learned potential proposed, 402 pulls and 24 bands met 100 sites and 19 converged saddles, in 13,287 force calls, of which the last 4,982 gained little or nothing.", "r²SCAN": {"lowest_site": {"film's_bonds_changed": {"broken": {"Si–N": 1, "Si–C": 1}}, "neighbours_Å": "H 2.15, C 2.36, Si 2.54, Si 2.59", "guest's_Bader_charge_e": 0.37, "cell's_moment_μB": 1.0, "guest's_Hirshfeld_moment_μB": 0.4, "highest_filled_level": {"over_the_film's_valence_edge_eV": 0.49, "share_on_the_guest": 0.27}, "lowest_empty_level": {"over_the_film's_valence_edge_eV": 1.34, "share_on_the_guest": 0.3}, "film's_strain_energy_eV": 1.27, "atoms_within_3.6_Å_of_the_guest_xyz": "H -1.42 0.20 -1.61; C 1.62 -1.63 0.56; H -2.29 0.95 0.55; Si -1.46 -1.79 1.07; Si 2.10 -1.04 -1.10; H -0.46 1.85 1.80; H 1.29 1.75 1.58; H -0.14 -0.54 2.67; N 0.71 -0.05 2.91; Si 2.00 -1.01 2.29; H 1.28 2.69 -1.30; Si -1.17 0.00 -3.06; C -3.17 1.11 -0.06; H -3.27 0.30 -0.77; N 0.55 0.21 -3.36; Si 0.73 -3.29 0.61; C 3.20 0.40 -1.25; C -2.40 -1.12 2.41; C -0.95 2.10 2.74; H -1.85 1.47 2.71"}, "highest_top": {"distance_from_the_lowest_site_Å": 3.8, "film's_bonds_changed_since_then": {"broken": {"Si–N": 1}, "made": {"Si–N": 1}}, "neighbours_Å": "N 2.04", "guest's_Bader_charge_e": 0.6, "cell's_moment_μB": 1.0, "guest's_Hirshfeld_moment_μB": 1.1, "highest_filled_level": {"over_the_film's_valence_edge_eV": 0.88, "share_on_the_guest": 0.41}, "lowest_empty_level": {"over_the_film's_valence_edge_eV": 2.03, "share_on_the_guest": 0.45}, "film's_strain_energy_eV": 2.68, "atoms_within_3.6_Å_of_the_guest_xyz": "N 0.23 -1.56 1.29; H -0.23 2.30 0.00; H -1.31 1.03 -1.84; Si 1.42 -2.45 0.28; H 2.09 2.01 -0.48; H 1.01 2.51 1.24; C 0.06 2.86 0.89; H -0.21 -2.62 -1.58; Si -0.08 -1.03 2.95; C -1.93 1.92 -1.72; N 2.26 -0.02 -2.34; Si 2.14 1.69 -1.92; H -3.28 -0.12 -0.64; C 0.84 -2.91 -1.45; C -2.64 1.68 1.35; Si -3.12 1.34 -0.38; Si 2.46 0.37 2.57; C 0.90 0.53 3.44"}, "hops": [{"top_eV": 2.43, "neighbours_at_the_top_Å": "N 2.20, Si 2.54, N 2.70", "next_site_eV": 2.04, "neighbours_there_Å": "N 2.09, Si 2.65", "guest_moves_Å": 2.8, "film's_largest_move_Å": 1.5, "lesser_sites_passed": 2}, {"top_eV": 2.83, "neighbours_at_the_top_Å": "N 2.04", "next_site_eV": 1.75, "neighbours_there_Å": "N 2.10, Si 2.59", "guest_moves_Å": 3.0, "film's_largest_move_Å": 0.8, "lesser_sites_passed": 1}, {"top_eV": 2.31, "neighbours_at_the_top_Å": "N 2.15, Si 2.58", "next_site_eV": 0.42, "neighbours_there_Å": "N 2.11, Si 2.50", "guest_moves_Å": 0.9, "film's_largest_move_Å": 1.2}, {"top_eV": 2.09, "neighbours_at_the_top_Å": "none (the nearest is H at 2.43)", "next_site_eV": 0.7, "neighbours_there_Å": "H 1.72, Si 2.62", "guest_moves_Å": 2.6, "film's_largest_move_Å": 2.2, "lesser_sites_passed": 1}, {"top_eV": 2.22, "neighbours_at_the_top_Å": "H 1.84", "next_site_eV": 0.64, "neighbours_there_Å": "H 1.72, Si 2.57", "guest_moves_Å": 2.2, "film's_largest_move_Å": 2.2}, {"top_eV": 2.55, "neighbours_at_the_top_Å": "N 2.15, Si 2.64", "next_site_eV": 2.04, "neighbours_there_Å": "N 2.08, Si 2.50", "guest_moves_Å": 2.5, "film's_largest_move_Å": 1.8, "lesser_sites_passed": 1}], "film's_bonds_changed_at_the_end": {"broken": {"Si–N": 1}, "made": {"Si–N": 1, "Si–C": 1}}, "lasting_change_in_the_film_eV": 0.0}}}, "doubts": ["Some of these results are doubtful; see the notes after them."], "notes_on_the_results": {"doubts": ["At the lowest site in cell 1, the guest binds to or undoes a flaw of the cell's own (C with 5 bonds, N with 2 bonds), which may hold some of the charge, and may be rarer in a real film.", "At the lowest site in cell 2, the guest binds to or undoes a flaw of the cell's own (N with 4 bonds), which may hold some of the charge, and may be rarer in a real film.", "In cell 2 the guest leaves the film damaged, so a lower way probably exists, which may be a collective one."]}, "run_times": ["further relaxations at one charge, in r²SCAN at the searches' cutoff, in our DFT code, 2 runs (133 atoms): 93 to 115 s each on one H100.", "a stretch of the search for hops, in r²SCAN at the searches' cutoff, in our DFT code, 7 runs (133 atoms): 603 to 4,222 s each on one H100.", "searches for saddles and their ends with a learned potential, and not DFT, 4 runs (133 atoms): 148 to 328 s each on one shared H100.", "saddles from proposed paths, in r²SCAN at the searches' cutoff, in our DFT code, 2 runs (133 atoms): 132 to 339 s each on one H100.", "single points in r²SCAN, with the search for lower states, in our DFT code, 8 runs (132 to 133 atoms): 73 to 600 s each on 8 vCPUs (AMD EPYC 9755).", "single points in r²SCAN, then r²SCAN+rVV10, then PBEsol, with the search for lower states, in our DFT code, 4 runs (133 atoms): 187 to 274 s each on 8 vCPUs (AMD EPYC 9755).", "single points in HSE06, then DD-PBE0, with the search for lower states, in our DFT code, 4 runs (133 atoms): 23 to 36 s each on one H100.", "relaxations of the film with the guest taken out, in r²SCAN at the searches' cutoff, in our DFT code, 2 runs (132 atoms): 273 to 279 s each on 4 vCPUs (AMD EPYC 9755).", "bands that could complete a lower chain, in r²SCAN at the searches' cutoff, in our DFT code, 2 runs (133 atoms): 46 to 127 s each on one H100."]}